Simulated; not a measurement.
{"formula": "Rb4NpO5", "space_group": "I4", "property": "orbital make-up of the electronic states", "method": {"name": "r²SCAN+U (U = 1 eV on Np), with Löwdin's projections of the states", "program": "dft", "known_error": "We haven't tested it with a U on an f shell, and without a U another choice of orbitals often changes a share by 10 to 60% of itself, and typically moves a centre by 0.1 eV, or by 0.3 for an early metal's d and 0.7 for a metal's p."}, "notes": ["The DFT code projects the states on free atoms' orbitals, made orthogonal by Löwdin's method, and our own script averages over energy, so counts and shares are approximate.", "A shell's centre is the mean energy of the middle 80% of its filled states, over all its element's atoms, and its marks are the means around their 10% and 90% points. Its count includes its share of the bonds, so a formally empty shell has one too.", "What a shell has below the lowest energy that is counted, as in the 2s bands of N, O and F, is left out, so its count can be short.", "Energies are from the valence-band top, and states are counted down to −12 eV, or −17 for Rb 4p. A shell may have gaps between its marks, so its centre is a mean and needn't be a level. Weight in a distant band can pull a mark far out, and the centre too.", "The U lowers the filled states of the shell that it acts on and raises the empty ones, so these figures depend on its size.", "In reality the 5f states of Np are much changed by spin–orbit coupling and by correlation, which are left out, so their figures are only a rough guide.", "The shares of the highest filled and the lowest empty state are means over any states that are degenerate with them. Those within 0.3 eV can differ, since a flatter band nearby can outweigh that state.", "The rest of the states lies in shells that aren't named, such as most elements' outer s, or in no orbital, as between the atoms. Most metals' empty p shells aren't projected on, so their neighbours' counts and shares take in part of that weight.", "The d shell of Np is wide enough to take in part of the neighbours' states, so its weight in the filled states can be too high.", "These states are calculated without spin–orbit coupling, which would split Rb 4p.", "The remaining notes are on the crystal's structure and ground state.", "The ground state's moments on neptunium are the spins alone, without the orbital moments that spin–orbit coupling brings. The real moments on neptunium, and their order, may be quite different, or they may vanish.", "With spin–orbit coupling a gap in r²SCAN+U is usually too narrow, so it needn't be nearer the real one than the gap without.", "r²SCAN+U can choose the wrong magnetic order, or give one to a crystal that really has none."], "caution": "The crystal's structure or ground state is in some doubt; see the notes after the results.", "values": {"filled_shells": {"Rb 4p": {"electrons_per_atom": 5.9, "centre_eV": -9.96, "lower_mark_eV": -10.4, "upper_mark_eV": -9.7}, "Np 6d": {"electrons_per_atom": 1.8, "centre_eV": -2.54, "lower_mark_eV": -4.4, "upper_mark_eV": -1.9}, "Np 5f": {"electrons_per_atom": 3.6, "centre_eV": -1.15, "lower_mark_eV": -2.2, "upper_mark_eV": -0.1}, "O 2p": {"electrons_per_atom": 4.8, "centre_eV": -1.6, "lower_mark_eV": -2.9, "upper_mark_eV": -0.3}}, "shares_within_0.3_eV_of_the_valence_band_top_percent": {"O 2p": 68, "Np 5f": 24, "the rest": 7}, "shares_within_0.3_eV_of_the_conduction_band_bottom_percent": {"Np 5f": 76, "O 2p": 11, "Np 6d": 4, "the rest": 9}, "shares_of_the_highest_filled_state_percent": {"O 2p": 86, "Np 5f": 5, "the rest": 9}, "shares_of_the_lowest_empty_state_percent": {"Np 5f": 75, "O 2p": 11, "Np 6d": 4, "the rest": 10}}, "structure": {"cell": {"a": 8.69, "c": 5.479}, "sites": [["Rb", "8c", 0.098, 0.3, 0], ["Np", "2a", 0, 0, 0.4813], ["O", "2a", 0, 0, 0.096], ["O", "8c", 0.0731, 0.218, 0.499]], "relaxed_in": "r²SCAN+U (U = 1 eV on Np)", "starting_structure": "a calculated one from the Alexandria database"}, "ground_state": {"method": "r²SCAN+U", "program": "dft", "energy_above_hull_meV_per_atom": 8, "magnetic_order": "antiferromagnetic"}, "notes_on_the_results": {"notes": ["The highest energy at which Rb 4p holds most of the states is −9.59 eV, and the next band begins 6.35 eV above that.", "The remaining notes are on the crystal's structure and ground state.", "The electrons with a U may settle in several states, and this is the lowest that a search found in this cell."]}, "run_times": {"this_property": ["r²SCAN+U single point with density of states (20 atoms, 48 k-points, 486-point k-mesh for the density of states, spin-polarised): 22 min on 16 vCPUs (Intel Xeon)."]}}